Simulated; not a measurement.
{"formula": "Ti4CrIn3", "space_group": "P4/mmm", "property": "relaxed structure and formation energy", "method": {"name": "r²SCAN", "program": "dft", "known_error": "On magnetic metals in our tests, it missed measured formation enthalpies by 0.08 eV per atom and volumes by 2% on average. Its competing phases and elements may have used any of our builds. Put on one zero, their energies agreed within 0.13 meV per atom in nine of ten, but about one magnetic run in fifty ended in another state."}, "notes": ["A learned potential took the relaxation's first steps, and DFT finished it. No distortion of lower symmetry was looked for, except any that an order of spins or orbitals brings, so the crystal may be unstable against one.", "The hull is built from a list of measured and predicted phases of these elements, in the same method. Most of those were relaxed by a learned potential and then loosely by DFT, which in a few left the potential's cell as it was.", "In our tests the cohesive energies of 22 transition metals missed by 0.4 eV per atom on average, and a compound carries its elements' errors in proportion.", "The states at the Fermi level are averaged over about 0.1 eV.", "A label such as Ti1 counts that element's sites, in the structure's order.", "Our list of phases has no other structure of this formula, so none was compared.", "r²SCAN puts the magnetic metals Cr, Fe and Co too low in energy beside many of their compounds, so one that has been made can seem unstable, most of all where that element is among its competing phases. In our tests, the formation energies of CoSb, Co₂P, Zr₂Co, HfCo₂, FeGe, FeSi and Cr₃Si lay about 0.1 to 0.2 eV per atom above measured ones, but those of Pt's alloys with Cr or Fe (CrPt₃, FePt, FePt₃ and Fe₃Pt) lay about as far below.", "r²SCAN can give a metal moments that are too large, or that the real one lacks, and can choose the wrong order."], "caution": "Some of these results are doubtful; see the notes after them.", "values": {"formation_energy_eV_per_atom": -0.175, "energy_above_hull_meV_per_atom": 41, "cohesive_energy_eV_per_atom": 3.85, "band_gap_eV": 0.0, "states_at_fermi_level_per_eV_per_atom": 0.57, "unenhanced_sommerfeld_coefficient_mJ_per_K2_per_mol_of_atoms": 1.34, "density_g_per_cm3": 6.87, "volume_Å3_per_atom": 17.77, "magnetic_order": "ferrimagnetic", "kind_of_order_is_decided_in_this_method": false, "net_moment_μB_per_formula_unit": 0.4, "dimensions_of_bonding": 3, "is_polar": false, "nearest_neighbours_Å": {"Ti–Cr": 2.59, "Ti–In": 2.95}, "neighbours": {"Ti1": "4 Cr at 2.59 Å, 5 Ti (1 at 2.73 and 4 at 3.11 Å) and 4 In at 2.98 Å", "Ti2": "8 In (4 at 2.95 and 4 at 2.99 Å) and 4 Ti at 3.11 Å [cuboctahedron]", "Cr": "8 Ti at 2.59 Å [cube]", "In1": "8 Ti at 2.99 Å and 4 In at 3.11 Å [cuboctahedron]", "In2": "8 Ti (4 at 2.95 and 4 at 2.98 Å) and 4 In at 3.11 Å"}, "shortest_distances_of_other_pairs_Å": {"Cr–Cr": 3.11, "Cr–In": 3.37}, "lowest_mixture_of_other_formulas": [{"formula": "TiIn", "space_group": "P4/mmm", "share_of_atoms": 0.5, "formation_energy_eV_per_atom": -0.263, "structure_is_from": "the Materials Project"}, {"formula": "Ti2In", "space_group": "I4/mmm", "share_of_atoms": 0.375, "formation_energy_eV_per_atom": -0.227, "structure_is_from": "OQMD"}, {"formula": "Cr", "share_of_atoms": 0.125}], "energy_above_that_mixture_meV_per_atom": 41}, "structure": {"cell": {"a": 3.11, "c": 14.703}, "sites": [["Ti", "2g", 0, 0, 0.0927], ["Ti", "2g", 0, 0, 0.3623], ["Cr", "1c", 0.5, 0.5, 0], ["In", "1d", 0.5, 0.5, 0.5], ["In", "2h", 0.5, 0.5, 0.2291]], "relaxed_in": "r²SCAN", "before_relaxation": {"source": "a calculated one from the Alexandria database", "space_group": "P4/mmm", "cell": {"a": 3.112, "c": 14.807}, "sites": [["Ti", "2g", 0, 0, 0.0923], ["Ti", "2g", 0, 0, 0.363], ["Cr", "1c", 0.5, 0.5, 0], ["In", "1d", 0.5, 0.5, 0.5], ["In", "2h", 0.5, 0.5, 0.2297]]}}, "notes_on_the_results": {"notes": ["The formation energy is relative to ω-Ti (lower in r²SCAN than its usual form), antiferromagnetic bcc Cr and tetragonal In.", "The magnetic order is undecided, since the lowest states are too close to rank with confidence."]}, "run_times": {"relaxation_and_ground_state": ["The learned potential PET-OMat, first guess at the structure, which DFT may not use (8 atoms): 8 s on 4 vCPUs (AMD EPYC).", "r²SCAN single point, 2 runs (8 atoms, spin-polarised): 49 s (288 k-points, light settings) and 2.0 min (64 k-points) on 4 vCPUs (AMD EPYC).", "r²SCAN relaxation, 2 runs (8 atoms, spin-polarised): 15 s (256 k-points, 7 steps) and 17 s (288 k-points, 6 steps) on 16 vCPUs (AMD EPYC).", "r²SCAN single point, 11 runs: from 10 s (8 atoms, 324 k-points, light settings) to 30 s (8 atoms, 676 k-points, spin-polarised) on 4 vCPUs (AMD EPYC), summing to 4.1 min.", "r²SCAN single point, 12 runs (16 atoms, spin-polarised): from 14 s (144 k-points, light settings) to 22 s (200 k-points, light settings) on 16 vCPUs (AMD EPYC), summing to 3.7 min.", "r²SCAN single point with band energies (8 atoms, 676 k-points, bands at 162 k-points, spin-polarised): 17 s on 16 vCPUs (AMD EPYC).", "Together these used 1.7 vCPU-hours."]}}